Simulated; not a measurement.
{"formula": "NaSr2LaSe4", "space_group": "P2/m", "property": "effective masses", "method": {"name": "r²SCAN+rVV10 without spin–orbit coupling or phonons, as the bare bands' conductivity masses, averaged over each edge's carriers at 300 K", "program": "The DFT code and BoltzTraP2 26.3.1", "known_error": "In our tests against HSE06 with spin–orbit coupling, r²SCAN's mean masses were 8% off for the electrons of 12 semiconductors and 13% off for the holes of nine, which were mostly too light."}, "notes": ["A carrier's mass is the harmonic mean over directions.", "The distance to the next band is the least at one k-point, among the states within 0.1 eV of the edge.", "The remaining notes are on the crystal's structure and ground state.", "The gap in r²SCAN+rVV10 is typically 20 to 30% too narrow, by our tests."], "structure": {"cell": {"a": 7.48, "b": 4.383, "c": 7.514, "beta": 108.89}, "sites": [["Na", "1a", 0, 0, 0], ["Sr", "1f", 0, 0.5, 0.5], ["Sr", "1g", 0.5, 0, 0.5], ["La", "1e", 0.5, 0.5, 0], ["Se", "2m", 0.255, 0, 0.7595], ["Se", "2n", 0.2556, 0.5, 0.2452]], "relaxed_in": "r²SCAN+rVV10", "starting_structure": "a calculated one from the Alexandria database"}, "values": {"electron_mass_mₑ": 0.5, "electron_masses_by_direction_mₑ": {"along [101]": 0.35, "along b": 0.35, "along [10−1]": 3.6}, "electron_density_of_states_mass_mₑ": 0.72, "effective_density_of_conduction_states_at_300_K_per_cm3": 1.5e+19, "conduction_bottom_at": "Γ", "distance_to_the_next_conduction_band_eV": 1.37, "hole_mass_mₑ": 1.3, "hole_masses_by_direction_mₑ": {"at 5° from [101]": 0.9, "along b": 1.4, "at 5° from [10−1]": 1.9}, "hole_density_of_states_mass_mₑ": 2.2, "effective_density_of_valence_states_at_300_K_per_cm3": 8.2e+19, "valence_top_at": "Γ", "distance_to_the_next_valence_band_eV": 0.0}, "ground_state": {"method": "r²SCAN+rVV10", "program": "dft", "energy_above_hull_meV_per_atom": 25, "magnetic_order": "none"}, "run_times": {"this_property": ["r²SCAN+rVV10 single point with band energies, 5 runs (8 atoms, 48 k-points): from 6 s (bands at 72 k-points) to 15 s (bands at 320 k-points) on 16 vCPUs, summing to 50 s.", "r²SCAN+rVV10 single point with band energies (8 atoms, 48 k-points, bands at 16 k-points): 13 s on 4 vCPUs (Intel Xeon).", "BoltzTraP2, band interpolation and Boltzmann transport (8 atoms, 5 bands, 601 irreducible k-points): 25 s on 4 vCPUs (Intel Xeon).", "Together these used 16 vCPU-minutes."]}}